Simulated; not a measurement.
{"formula": "KPu2O7", "space_group": "Pm", "property": "orbital make-up of the electronic states", "method": {"name": "r²SCAN+U (U = 1 eV on Pu), with Löwdin's projections of the states", "program": "dft", "known_error": "We haven't tested it with a U on an f shell, and without a U another choice of orbitals often changes a share by 10 to 60% of itself, and typically moves a centre by 0.1 eV, or by 0.3 for an early metal's d and 0.7 for a metal's p."}, "notes": ["The DFT code projects the states on free atoms' orbitals, made orthogonal by Löwdin's method, and our own script averages over energy, so counts and shares are approximate.", "A shell's centre is the mean energy of the middle 80% of its filled states, over all its element's atoms, and its marks are the means around their 10% and 90% points. Its count includes its share of the bonds, so a formally empty shell has one too.", "What a shell has below the lowest energy that is counted, as in the 2s bands of N, O and F, is left out, so its count can be short.", "Energies are from the valence-band top, and states are counted down to −12 eV, or −17 for K 3p. A shell may have gaps between its marks, so its centre is a mean and needn't be a level. Weight in a distant band can pull a mark far out, and the centre too.", "The U lowers the filled states of the shell that it acts on and raises the empty ones, so these figures depend on its size.", "In reality the 5f states of Pu are much changed by spin–orbit coupling and by correlation, which are left out, so their figures are only a rough guide.", "The shares of the highest filled and the lowest empty state are means over any states that are degenerate with them. Those within 0.3 eV can differ, since a flatter band nearby can outweigh that state.", "The rest of the states lies in shells that aren't named, such as most elements' outer s, or in no orbital, as between the atoms. Most metals' empty p shells aren't projected on, so their neighbours' counts and shares take in part of that weight.", "The d shell of Pu is wide enough to take in part of the neighbours' states, so its weight in the filled states can be too high.", "The remaining notes are on the crystal's structure and ground state.", "With spin–orbit coupling a gap in r²SCAN+U is usually too narrow, so it needn't be nearer the real one than the gap without.", "r²SCAN+U can choose the wrong magnetic order, or give one to a crystal that really has none.", "With a U, an order of the f orbitals can distort a crystal far more than it really does."], "caution": "The crystal's structure or ground state is in some doubt; see the notes after the results.", "values": {"filled_shells": {"K 3p": {"electrons_per_atom": 6.0, "centre_eV": -11.94, "lower_mark_eV": -12.0, "upper_mark_eV": -11.9}, "Pu 6d": {"electrons_per_atom": 1.5, "centre_eV": -3.62, "lower_mark_eV": -4.5, "upper_mark_eV": -2.1}, "Pu 5f": {"electrons_per_atom": 4.7, "centre_eV": -2.2, "lower_mark_eV": -3.6, "upper_mark_eV": -0.7}, "O 2p": {"electrons_per_atom": 4.4, "centre_eV": -2.66, "lower_mark_eV": -4.2, "upper_mark_eV": -0.7}}, "shares_within_0.3_eV_of_the_valence_band_top_percent": {"Pu 5f": 51, "O 2p": 44, "Pu 6d": 2, "the rest": 4}, "shares_within_0.3_eV_of_the_conduction_band_bottom_percent": {"Pu 5f": 82, "O 2p": 14, "Pu 6d": 1, "the rest": 3}, "shares_of_the_highest_filled_state_percent": {"Pu 5f": 48, "O 2p": 47, "Pu 6d": 2, "the rest": 3}, "shares_of_the_lowest_empty_state_percent": {"Pu 5f": 92, "O 2p": 6, "Pu 6d": 1, "the rest": 1}}, "structure": {"cell": {"a": 6.344, "b": 4.169, "c": 7.014, "beta": 92.56}, "sites": [["K", "1a", 0, 0, 0], ["Pu", "1b", 0.2475, 0.5, 0.6228], ["Pu", "1b", 0.4826, 0.5, 0.1901], ["O", "1a", 0.241, 0, 0.6249], ["O", "1a", 0.4882, 0, 0.1991], ["O", "1b", 0.2096, 0.5, 0.2902], ["O", "1b", 0.323, 0.5, 0.9097], ["O", "1b", 0.5165, 0.5, 0.5489], ["O", "1b", 0.7434, 0.5, 0.0975], ["O", "1b", 0.9778, 0.5, 0.6775]], "relaxed_in": "r²SCAN+U (U = 1 eV on Pu)", "starting_structure": "a calculated one from the Alexandria database"}, "ground_state": {"method": "r²SCAN+U", "program": "dft", "energy_above_hull_meV_per_atom": 186, "magnetic_order": "antiferromagnetic"}, "notes_on_the_results": {"notes": ["The highest energy at which K 3p holds most of the states is −11.81 eV, and the next band begins 6.90 eV above that.", "The remaining notes are on the crystal's structure and ground state.", "The crystal's relaxation began in space group Cmmm with 10 atoms in the primitive cell, and didn't keep that symmetry.", "The ground state's moments on plutonium are the spins alone, without the orbital moments that spin–orbit coupling brings. The real moments on plutonium, and their order, may be quite different, or they may vanish.", "The electrons with a U may settle in several states, and this is the lowest that a search found in this cell."]}, "run_times": {"this_property": ["r²SCAN+U single point with density of states (20 atoms, 4×4×4 k-mesh, 648-point k-mesh for the density of states, spin-polarised): 16 min on 16 vCPUs (Intel Xeon)."]}}